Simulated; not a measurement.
{"material": "amorphous As₄₆Ge₂₁Se₃₃", "nominal_atomic_percent": {"As": 46.0, "Ge": 21.0, "Se": 33.0}, "how_its_cells_were_made": "A learned potential (a NEP) cooled 6 melts of about 100 atoms (starting temperature 1200 K) at 0.7 K/ps, under 0.3 GPa, and another, PET-MAD, annealed them. VASP, in r²SCAN+rVV10 without spin, then relaxed each glass's atoms and volume at 0 K. The melts were cooled under a load, which was chosen to bring six trial glasses near their measured densities. So fast a quench leaves more disorder than a real glass has, and the composition may really crystallise or unmix.", "cell": "Number 4 of 6. One cell's values scatter about the glass's.", "atoms_in_the_cell": {"As": 46, "Ge": 21, "Se": 33}, "structure": {"method": "A learned potential's quench, last relaxed in r²SCAN+rVV10 by our DFT code.", "cubic_cell_side_angstrom": 14.082, "positions_angstrom": {"As": [[8.45, 0.27, 10.71], [8.81, 7.74, 4.09], [2.09, 3.76, 8.84], [5.09, 1.41, 10.13], [11.13, 13.95, 1.02], [13.31, 8.66, 13.81], [3.3, 0.28, 6.56], [2.15, 4.38, 2.22], [3.97, 5.18, 5.6], [8.91, 10.91, 2.12], [8.25, 6.52, 0.71], [13.98, 10.83, 7.02], [1.67, 1.61, 5.33], [10.49, 7.42, 0.62], [1.06, 7.67, 8.49], [13.27, 13.76, 13.84], [3.17, 8.85, 7.95], [12.94, 3.53, 9.32], [0.3, 12.33, 1.52], [7.17, 6.54, 8.37], [7.12, 8.02, 2.29], [10.61, 2.65, 8.72], [10.8, 2.06, 11.68], [10.86, 13.81, 11.03], [4.37, 4.44, 3.28], [8.0, 0.58, 13.15], [9.43, 7.04, 7.48], [0.98, 8.25, 1.43], [7.16, 11.46, 13.2], [11.32, 0.23, 8.63], [9.82, 5.73, 5.36], [8.6, 8.52, 11.22], [3.18, 11.6, 12.04], [2.08, 13.96, 2.25], [13.96, 1.77, 0.9], [4.6, 13.56, 12.57], [13.06, 2.95, 11.81], [7.77, 4.57, 4.67], [11.76, 4.73, 13.0], [8.2, 8.88, 6.21], [12.36, 1.29, 2.71], [3.35, 1.51, 11.93], [2.58, 7.17, 5.24], [10.02, 1.8, 13.97], [6.68, 9.18, 12.59], [9.53, 11.31, 13.91]], "Ge": [[2.2, 6.27, 0.55], [13.33, 6.53, 12.56], [3.16, 1.55, 8.64], [4.96, 10.2, 11.08], [5.03, 6.7, 2.5], [10.31, 8.93, 2.51], [8.39, 13.33, 5.47], [10.45, 9.15, 12.83], [6.74, 2.73, 13.29], [10.96, 11.86, 3.4], [1.06, 5.84, 3.86], [2.0, 3.84, 6.35], [13.89, 9.03, 10.14], [3.84, 13.1, 0.74], [12.9, 4.18, 1.1], [8.67, 4.63, 2.28], [8.82, 2.42, 5.45], [7.74, 12.01, 10.86], [5.75, 3.75, 9.9], [13.58, 1.22, 8.69], [5.07, 13.29, 4.01]], "Se": [[1.47, 5.64, 12.44], [7.09, 3.0, 1.55], [13.43, 6.94, 2.66], [13.77, 8.45, 6.71], [4.47, 6.83, 0.18], [10.27, 11.93, 5.74], [5.91, 13.54, 1.85], [0.63, 9.82, 12.24], [7.19, 4.16, 8.0], [13.22, 13.16, 3.51], [9.4, 10.51, 10.06], [10.94, 4.05, 2.7], [3.84, 8.42, 3.67], [8.87, 0.76, 3.69], [3.88, 5.2, 9.51], [5.88, 11.61, 9.39], [3.69, 8.38, 10.3], [4.88, 1.35, 5.07], [3.38, 10.79, 0.25], [1.45, 0.08, 9.56], [2.27, 11.02, 7.49], [6.51, 11.88, 5.28], [10.93, 3.2, 6.34], [12.99, 11.03, 9.18], [12.24, 9.82, 3.56], [2.93, 12.25, 3.84], [12.35, 7.25, 10.5], [13.67, 0.99, 6.32], [6.17, 7.58, 6.4], [14.0, 4.82, 5.67], [8.01, 0.9, 7.15], [4.39, 2.73, 13.71], [7.15, 4.48, 11.71]]}}, "density": {"method": "The volume that VASP's r²SCAN+rVV10 gave after the learned potential's quench.", "known_error": "It was about 4% under the measured density in 32 chalcogenide glasses and films.", "g_per_cm3": 4.51}, "thermal_conductivity": {"method": "Calculated by the harmonic theory of Allen and Feldman, in r²SCAN+rVV10 without spin, by our plane-wave PAW DFT code. That relaxed the cell's atoms again at its volume, to 0.003 eV/Å, and found its force constants by perturbation theory, at 300 eV and Γ. They were interpolated to 4×4×4 wavevectors, with the long-ranged forces of the Born charges. A mode's diffusivity sums its couplings to the others by the heat flux, and we gave that sum's delta function a Gaussian's standard deviation of 0.46 meV, which is four spacings of the lower half of the modes. The modes have Bose–Einstein statistics, and the structure is frozen at every temperature. Anharmonicity, the long free paths of sound waves, any electrons' heat and a film's interfaces are left out.", "known_error": "It usually reads low, and it failed its check on changes. For about 35 chalcogenide glasses and films at room temperature, it gave a median of about 0.75 of the measured value, and 0.6 to 1.15 for eight in ten. Most bulk selenides read about 0.7, as did Ge₂Sb₂Te₅, the best-measured film, while one laboratory's films and two Te-rich glasses mostly read high. It followed the changes among bulk Ge–Ga–Se glasses, but among like tellurides it did worse than assuming none. Other temperatures are unchecked, and many such glasses soften or crystallise below 600 K.", "at_300_k_w_per_m_k": 0.153, "along_x_y_and_z_at_300_k_w_per_m_k": [0.16, 0.131, 0.167], "by_temperature_w_per_m_k": {"100 K": 0.135, "150 K": 0.145, "200 K": 0.149, "250 K": 0.151, "300 K": 0.153, "400 K": 0.154, "500 K": 0.155, "600 K": 0.155}}, "dielectric_response": {"method": "Perturbation theory in r²SCAN+rVV10 by our DFT code, on one shifted k-point, with the ions' part from the harmonic modes at Γ. One soft mode can dominate that part in a cell.", "known_error": "These weren't checked against measurements, and defect levels in a quenched cell's gap can inflate them. In 99 chalcogenide cells the electronic constant was a median 6% above that of a method in VASP, and the static one 9%. In this cell, the program warned that the k-points may be too few for this response.", "electronic_dielectric_constant": 9.46, "static_dielectric_constant": 12.6, "mean_born_charges_e": {"As": 0.14, "Ge": 2.05, "Se": -1.5}}, "run_times": ["r²SCAN+rVV10 relaxation, perturbation theory with a field and Allen–Feldman sums in our DFT code (100 atoms): 1,041 s on 16 vCPUs (AMD EPYC)."]}